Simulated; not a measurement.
{"title": "Selective deposition: binding and first reactions of HfCp(NMe₂)₃ [(cyclopentadienyl)tris(dimethylamido)hafnium] on a disordered RuO₂ layer on Ru(0001), with 3.8 OH per nm² (a model of ruthenium's native oxide)", "notation": "A star marks what is bound to the surface. Cp is cyclopentadienyl and NMe₂ is dimethylamido.", "series": [{"series": "Selective deposition: HfCp(NMe₂)₃ [(cyclopentadienyl)tris(dimethylamido)hafnium] on each surface", "what_changes": "the surface"}, {"series": "Selective deposition: each precursor on a disordered RuO₂ layer on Ru(0001), with 3.8 OH per nm² (a model of ruthenium's native oxide)", "what_changes": "the precursor"}], "method": {"slab": "The slab has 3 atomic layers of the metal, of which the lowest is held at the bulk's places, under 16 formula units of RuO₂ that a learned potential cooled from 1400 K. r²SCAN+rVV10 chose the places of three split water molecules, and then relaxed shaken forms and the potential's annealed ones, until 60 further shakes gained under 0.02 eV. For this record DFT relaxed all but the 25 held atoms of the slab's 132 (Ru₉₁H₆O₃₅), in a periodic cell of 13.49 by 13.49 Å at 120° (1.57 nm²) that is 32.5 Å high.", "dft": "Plane-wave PAW DFT, with a cutoff of 540 eV (around which the plane waves fade out), the single k-point (0.25, 0.25), Gaussian smearing of 0.2 eV and a dipole correction. Each gas is one molecule in a box, at the same cutoff. Structures were converged on r²SCAN+rVV10's own forces, to 0.03 eV/Å unless a doubt says otherwise, by our optimiser, in which a learned potential only chooses the next point. Each energy is then a single point with a search for lower electronic states, magnetic ones included. The values in optB88-vdW, rev-vdW-DF2 and RPBE are such single points on r²SCAN+rVV10's structures, and not those methods' own minima or saddles. RPBE has no dispersion term, so can put a state that dispersion binds, as it does a large adsorbed molecule, far too high.", "search_for_poses": "Poses of the whole molecule were proposed by the learned potential PET-MAD-S 1.6.0, the learned potential PET-OMat-S 1.0.0 and another learned potential, from 320 starts and by brief heating. DFT relaxed 7 of the lowest. The bound state is the lowest that stayed whole, of those and of the reactions' own starts, and a lower one may exist.", "search_for_reactions": "The sorts of reaction were chosen by rule, from the molecule's groups and the face's sites. Each was searched with the potential PET-MAD (PET-MAD-S 1.6, learned from r²SCAN without spin), with D3(BJ) added, from many docked starts at a few sites of each kind and from the lowest poses, by climbing from half-made bonds and by driving them. DFT followed the likeliest paths of the likeliest sorts, going by their tops and by how firmly their products are held. A product is its own path's, where one was joined, and a lower one may lie at another site. A saddle has a negative curvature in DFT, and was followed down on both sides. No barrier was searched for between the gas, the bound state and a path's own start. A lower path, or another reaction altogether, may exist.", "warnings": "The optimiser's points go through the program's interface for dynamics, which can warn of a trajectory's energy whenever the search jumps to an unrelated structure. A real change of electronic state at a given structure shows against its single point, and is then listed as a doubt.", "states": "All of these are r²SCAN+rVV10's, unless a key names another method. An atom's number is its place in the cell, and a bonded neighbour is any atom within about 1.3 times the sum of the covalent radii, which at a saddle can be a mere contact. Energies count from the surface before the step, with any arriving gas far away. An imaginary wavenumber is from DFT's curvature along a direction that the optimiser's model gave, so its size is a lower limit. Atoms' moments are Hirshfeld's. Where a molecule has no bound empty level, its LUMO is a state of its box. A d band's centre is taken from 10 eV below the Fermi level to 5 eV above. The dipole is the whole cell's, and is positive where its positive end is on top. Lists of vibrations hold the other atoms still, and so can give a smaller imaginary one. Positions are those of the molecule and the atoms that hold it, with the vacuum along +z."}, "known_errors": ["This method's transition states missed our check against measurements: r²SCAN+rVV10 put 18 of 19, mostly of small molecules on silicon and metals, lower against the gas than experiments do, and was off by 0.38 eV on average (76% of their mean size, or 3.7 decades in a rate at 250 °C), and rev-vdW-DF2 by 0.30 eV (59%). A second check judged r²SCAN+rVV10's mean errors by pass marks that we fixed beforehand. Its measurements are mostly of small molecules, and its desorptions mostly of weakly bound ones, near 200 K. The 55 free-energy barriers to desorption from metals were 22% off, mostly too high, which passes, but is no better than guessing one value for all (rev-vdW-DF2 was 30% off, mostly too low, and misses). Without Au and Ag r²SCAN+rVV10's error is 32%, which would miss. The 31 on bare oxides and graphite were 18% off, which passes (rev-vdW-DF2 was 29% off, and misses). The 20 prefactors of desorption were 1.5 decades off, mostly too high, which only just passes, but is no better than guessing one value for all. The 16 free-energy barriers to a first reaction on metals were 26% off, mostly too low, which misses (rev-vdW-DF2 was 26% off, mostly too low, and misses). The 14 free-energy barriers to a layer's decomposition on metals were 51% off, mostly too high, which misses, and is no better than guessing one value for all (rev-vdW-DF2 was 50% off, and misses). The worst was four times too high, in a perfect layer that left its fragments no free site, and 3 more layers gave no value. The 10 chances that a precursor reacts at a collision were 4.2 decades off, too high in 8, which misses, and is no better than guessing one value for all (rev-vdW-DF2 was 4.0 decades off, too high in 8, and misses). About half of those references are our estimates from the dose that saturates a face, whereas the calculation is for its best site. The 12 chances that H₂ or CH₄ reacts at a collision with a metal were 1.6 decades off, too high in 12, which passes (rev-vdW-DF2 was 1.0 decades off, too high in 10, and passes). The 43 full layers' densities were 27% off, which misses. On metals the outcome was right for 42 of 43 molecules that react on heating, and 18 of 27 that leave whole, which misses. Another 5 of its slowest cases hadn't ended. No rate was checked for a precursor of Mo, Ru or Hf, on a native oxide, or for any precursor on a layer.", "In r²SCAN+rVV10, 39 bound states moved by 0.02 eV on average (1% of the binding), and by 0.2 eV at most. The tops of 34 fastest reactions moved by 0.11 eV (11% of the barrier): four were lower by 0.1 to 0.5 eV, and three were higher, the worst by 0.8 and 1.2 eV. Once a slower reaction's top fell by 0.5 eV, which made it the fastest. Both searches share their potentials and their rules for sites, so they can miss the same path.", "Outside the rates, energies are electronic ones, extrapolated to no smearing, with no zero-point, thermal or entropy terms and no spin–orbit coupling. They hold for this slab and coverage, and the slab's size wasn't varied for this case.", "The face is one ideal slab, without steps, defects or impurities other than any that its description names, and it carries one such molecule in each cell.", "These are calculated steps on ideal slabs, and no forecast of whether or where a film grows, even where the methods agree. A rule that we built on such steps called 22 of 50 published cases of selective deposition rightly (44%), where always saying “no selectivity” gets 25."], "binding": {"value": {"quantity": "adsorption energy, which is negative where it binds. With its sign turned it's the barrier to desorption, if none lies in the way of adsorption", "eV": {"r²SCAN+rVV10": -2.91, "optB88-vdW": -2.44, "rev-vdW-DF2": -2.02, "RPBE": 0.63}, "agreement": "The slab's 3 methods with dispersion agree on the sign, and span 0.89 eV, or 31% of r²SCAN+rVV10's value. RPBE, without dispersion, has the opposite sign to r²SCAN+rVV10."}, "relaxed_poses_above_the_lowest_in_r²SCAN+rVV10_eV": "0.00, 0.01, 0.11, 0.12, 0.39, 0.39 (it reacted), 0.49. These are the relaxations' own energies, before any search for a lower magnetic state.", "held_by": "2 bonds between its Hf and the face's O, 1 bond between its N and the face's Ru and 1 bond between its H and the face's Ru", "shortest_distances_Å": {"its Hf to the face's O": 2.15, "its N to the face's Ru": 2.08, "its H to the face's Ru": 1.82}, "its_most_stretched_bond": "Hf–N, by 16%", "states": {"the surface alone": {"bonded_neighbours_Å": {"O111": "Ru118 1.87, Ru91 1.87", "Ru118": "O110 1.81, O111 1.87, O77 1.90, O113 1.98, O130 2.06"}, "bader_charges_e": {"O111": -0.8, "Ru118": 1.8}, "moments_muB": {"cell": -3.83, "O111": 0.0, "Ru118": -0.09}, "work_function_eV": 5.54, "d_band_centres_from_the_fermi_level_eV": {"Ru118": -1.68}, "cell's_moment_by_method_muB": {"r²SCAN+rVV10": 3.8, "rev-vdW-DF2": 0.0, "optB88-vdW": 0.0, "RPBE": 0.4}, "dipole_e_Å": -0.24}, "the free molecule": {"bonded_neighbours_Å": {"Hf133": "N163 2.04, N145 2.04, N154 2.05, C137 2.51, C136 2.53, C138 2.54, C134 2.55, C135 2.56"}, "bader_charges_e": {"Hf133": 2.35, "N145": -1.25}, "homo_lumo_gap_eV": {"r²SCAN+rVV10": 3.76}}, "the bound molecule": {"bonded_neighbours_Å": {"O111": "Ru118 1.99, Ru91 2.00, Hf133 2.15", "Ru118": "O110 1.83, O111 1.99, O113 2.00, O130 2.09, O77 2.13, N145 2.08", "Hf133": "N154 2.05, N163 2.17, N145 2.38, O111 2.15, O130 2.50, C134 2.54, C135 2.56, C138 2.57, C136 2.58, C137 2.59"}, "bader_charges_e": {"O111": -1.08, "Ru118": 1.69, "Hf133": 2.46, "N145": -1.11, "sum over the atoms from the gas": 0.88}, "moments_muB": {"cell": -7.92, "O111": -0.2, "Ru118": -0.7, "Hf133": -0.01, "N145": 0.0}, "work_function_eV": 4.52, "dipole_e_Å": 0.65}}, "vibrations": {"method": "r²SCAN+rVV10, harmonic, with imaginary wavenumbers written as negative", "moving_atoms": "C11H25HfN3O4", "zero_point_energy_less_the_reactants_eV": 0.08, "wavenumbers_per_cm": [3753, 3661, 3246, 3232, 3229, 3215, 3197, 3152, 3140, 3126, 3117, 3101, 3081, 3047, 3042, 3038, 3002, 2986, 2977, 2972, 2966, 2948, 2934, 2915, 1968, 1505, 1499, 1491, 1487, 1483, 1480, 1477, 1472, 1471, 1469, 1467, 1464, 1457, 1448, 1443, 1423, 1422, 1417, 1399, 1393, 1368, 1303, 1288, 1259, 1228, 1209, 1156, 1155, 1155, 1140, 1136, 1118, 1100, 1097, 1093, 1089, 1088, 1068, 1043, 1039, 1036, 1033, 1005, 982, 964, 963, 932, 923, 907, 862, 860, 834, 825, 796, 759, 742, 731, 626, 616, 552, 550, 530, 527, 518, 490, 488, 475, 470, 434, 428, 419, 400, 372, 363, 358, 337, 334, 324, 304, 283, 279, 273, 271, 270, 262, 253, 241, 239, 233, 229, 219, 207, 200, 188, 179, 155, 151, 135, 127, 121, 103, 84, 78, 71, 51, 37, 35]}, "positions_Å": "Ru76 1.69 9.38 12.68; O77 5.21 12.82 12.23; Ru91 2.64 14.41 14.07; O110 6.99 14.68 13.85; O111 3.75 12.90 14.78; O113 4.28 15.38 13.71; Ru118 5.41 13.78 14.12; O130 6.19 11.90 14.59; Hf133 4.63 12.05 16.54; C134 6.16 12.01 18.57; C135 5.18 11.03 18.83; C136 5.36 9.98 17.90; C137 6.46 10.30 17.08; C138 6.96 11.55 17.49; H139 6.31 12.93 19.12; H140 4.41 11.08 19.58; H141 4.77 9.08 17.84; H142 6.84 9.70 16.26; H143 7.83 12.05 17.09; C144 4.65 15.30 16.58; N145 5.53 14.21 16.15; C146 6.89 14.59 16.56; H147 4.74 15.43 17.67; H148 4.91 16.25 16.10; H149 3.60 15.08 16.37; H150 7.64 13.95 16.12; H151 7.11 15.62 16.24; H152 6.97 14.56 17.65; C153 1.83 13.00 17.18; N154 3.17 12.85 17.74; C155 3.19 13.43 19.06; H156 1.72 12.44 16.26; H157 1.07 12.64 17.89; H158 1.59 14.06 16.97; H159 2.51 12.89 19.75; H160 4.18 13.43 19.49; H161 2.84 14.47 19.03; C162 2.33 9.69 16.68; N163 3.33 10.41 15.93; C164 3.73 9.82 14.77; H165 2.62 8.64 16.81; H166 2.18 10.16 17.65; H167 1.38 9.69 16.13; H168 4.59 10.28 14.30; H169 2.91 10.01 13.88; H170 3.80 8.73 14.77"}, "notes_on_the_binding": ["In optB88-vdW the atoms' moments differ much from r²SCAN+rVV10's in the surface alone and the bound molecule.", "In rev-vdW-DF2 the atoms' moments differ much from r²SCAN+rVV10's in the surface alone and the bound molecule.", "In RPBE the atoms' moments differ much from r²SCAN+rVV10's in the surface alone and the bound molecule."], "reactions": [{"sort": "exchange of its NMe₂ with the face's O–H", "equation": "O–H* + HfCp(NMe₂)₃ → O–Hf(C₅H₅)(NMe₂)₂* + HNMe₂ (path 1 of 2)", "reacting_bonds": {"where_the_path's_search_began": "at an OH bonded to two Ru, with that group's own hydrogen", "bonds_to_form": ["H131–N145", "Hf133–O130"], "bonds_to_break": ["O130–H131"], "bonds_free_to_break_or_stay": ["Hf133–N145"]}, "outcome": "One saddle was found on the path. The product has a lower form, which a learned potential found and DFT relaxed, and the way to it wasn't calculated.", "values": [{"quantity": "barrier, from the bound molecule to the highest saddle", "eV": {"r²SCAN+rVV10": 0.38, "optB88-vdW": 0.44, "rev-vdW-DF2": 0.43, "RPBE": 0.66}, "agreement": "The slab's 3 methods with dispersion span 0.06 eV, or 16% of r²SCAN+rVV10's value."}, {"quantity": "energy of the highest saddle, from the reactants apart", "eV": {"r²SCAN+rVV10": -2.53, "optB88-vdW": -2.0, "rev-vdW-DF2": -1.59, "RPBE": 1.29}, "agreement": "The slab's 3 methods with dispersion agree on the sign, and span 0.94 eV, or 37% of r²SCAN+rVV10's value. RPBE, without dispersion, has the opposite sign to r²SCAN+rVV10."}, {"quantity": "reaction energy with all the products on the surface, from the reactants apart", "eV": {"r²SCAN+rVV10": -3.39, "optB88-vdW": -2.89, "rev-vdW-DF2": -2.44, "RPBE": 0.39}, "agreement": "The slab's 3 methods with dispersion agree on the sign, and span 0.95 eV, or 28% of r²SCAN+rVV10's value. RPBE, without dispersion, has the opposite sign to r²SCAN+rVV10."}, {"quantity": "reaction energy with the by-product in the gas, from the reactants apart", "eV": {"r²SCAN+rVV10": -2.45, "optB88-vdW": -1.96, "rev-vdW-DF2": -1.68, "RPBE": 0.23}, "agreement": "The slab's 3 methods with dispersion agree on the sign, and span 0.77 eV, or 31% of r²SCAN+rVV10's value. RPBE, without dispersion, has the opposite sign to r²SCAN+rVV10."}, {"quantity": "the same, with the product in its settled form", "eV": {"r²SCAN+rVV10": -2.62, "optB88-vdW": -2.53, "rev-vdW-DF2": -2.27, "RPBE": -0.92}, "agreement": "The slab's 3 methods with dispersion agree on the sign, and span 0.35 eV, or 13% of r²SCAN+rVV10's value. RPBE, without dispersion, has the same sign as r²SCAN+rVV10."}, {"quantity": "desorption energy of the by-product, which includes the surface's relaxation afterwards, with no barrier searched for", "eV": {"r²SCAN+rVV10": 0.93, "optB88-vdW": 0.93, "rev-vdW-DF2": 0.76, "RPBE": -0.16}, "agreement": "The slab's 3 methods with dispersion agree on the sign, and span 0.17 eV, or 18% of r²SCAN+rVV10's value. RPBE, without dispersion, has the opposite sign to r²SCAN+rVV10."}], "notes": ["In the potential, 1 of the 32 paths that were found reached the product with no saddle.", "In optB88-vdW the atoms' moments differ much from r²SCAN+rVV10's in the surface before the step, the path's start, the saddle, the path's end, the surface after the step and the settled product.", "In rev-vdW-DF2 the atoms' moments differ much from r²SCAN+rVV10's in the surface before the step, the path's start, the saddle, the path's end, the surface after the step and the settled product.", "In RPBE the atoms' moments differ much from r²SCAN+rVV10's in the surface before the step, the path's start, the saddle, the path's end, the surface after the step and the settled product."], "states": [{"state": "the path's start", "is": "a minimum", "energy_eV": -2.77, "lengths_Å": {"H131–N145": 2.71, "Hf133–O130": 2.39, "O130–H131": 0.97, "Hf133–N145": 2.13}, "bonded_neighbours_Å": {"O130": "H131 0.97, Ru118 2.09, Ru94 2.27, Hf133 2.39", "H131": "O130 0.97", "Hf133": "N154 2.09, N145 2.13, N163 2.44, O111 2.13, O130 2.39, C134 2.53, C138 2.55, C135 2.56, C136 2.60, C137 2.60"}, "bader_charges_e": {"O130": -1.16, "H131": 0.58, "Hf133": 2.49, "N145": -1.19, "sum over the atoms from the gas": 0.81}, "moments_muB": {"cell": -8.19, "O130": -0.01, "H131": 0.0, "Hf133": 0.0, "N145": -0.15}, "work_function_eV": 4.4, "dipole_e_Å": 0.75, "other_bonds_since_the_reactants": "O111–Hf133 and Ru118–N163 formed, and Ru91–O117 parted"}, {"state": "the saddle", "is": "a saddle", "energy_eV": -2.53, "lengths_Å": {"H131–N145": 1.45, "Hf133–O130": 2.4, "O130–H131": 1.11, "Hf133–N145": 2.23}, "angles_deg": {"O130–H131–N145": 145, "Hf133–N145–H131": 74, "H131–O130–Hf133": 72, "N145–Hf133–O130": 64}, "imaginary_wavenumber_per_cm": 635, "bonded_neighbours_Å": {"O130": "H131 1.11, Ru118 2.01, Ru94 2.16, Hf133 2.40", "H131": "O130 1.11, Hf133 2.31", "Hf133": "N154 2.06, N145 2.23, N163 2.46, O111 2.11, O130 2.40, H131 2.31, C138 2.50, C134 2.53, C135 2.54, C136 2.55, C137 2.55"}, "bader_charges_e": {"O130": -1.14, "H131": 0.56, "Hf133": 2.47, "N145": -1.22}, "moments_muB": {"cell": -8.09, "O130": -0.03, "H131": 0.0, "Hf133": -0.02, "N145": -0.01}, "work_function_eV": 4.4, "dipole_e_Å": 0.76, "other_bonds_since_the_reactants": "O111–Hf133 and Ru118–N163 formed, and Ru91–O117 parted"}, {"state": "the path's end", "is": "a minimum", "energy_eV": -3.39, "lengths_Å": {"H131–N145": 1.02, "Hf133–O130": 2.21, "O130–H131": 2.35, "Hf133–N145": 2.44}, "bonded_neighbours_Å": {"O130": "Ru118 1.95, Ru94 2.10, Hf133 2.21", "H131": "N145 1.02", "Hf133": "O111 2.07, O130 2.21, N154 2.11, N163 2.40, N145 2.44, C134 2.50, C138 2.51, C135 2.52, C136 2.56, C137 2.59"}, "bader_charges_e": {"O130": -1.05, "H131": 0.39, "Hf133": 2.49, "N145": -1.11}, "moments_muB": {"cell": -7.37, "O130": -0.05, "H131": 0.0, "Hf133": -0.02, "N145": 0.0}, "work_function_eV": 4.18, "dipole_e_Å": 0.95, "other_bonds_since_the_reactants": "O111–Hf133 and Ru118–N163 formed, and Ru91–O117 parted"}, {"state": "the surface after the step", "is": "a minimum", "lengths_Å": {"Hf133–O130": 1.98}, "bonded_neighbours_Å": {"O130": "Hf133 1.98, Ru118 2.07, Ru94 2.13", "Hf133": "O130 1.98, O111 2.08, N154 2.08, N163 2.33, C138 2.52, C134 2.52, C135 2.54, C137 2.58, C136 2.59"}, "bader_charges_e": {"O130": -1.09, "Hf133": 2.44}, "moments_muB": {"cell": -7.38, "O130": -0.01, "Hf133": -0.01}, "work_function_eV": 4.43, "cell's_moment_by_method_muB": {"r²SCAN+rVV10": 7.4, "optB88-vdW": 3.0, "RPBE": 3.1}, "dipole_e_Å": 0.73, "other_bonds_since_the_reactants": "O111–Hf133 and Ru118–N163 formed, and Ru91–O117 parted"}, {"state": "the leaving gas", "is": "a molecule of C₂H₇N", "lengths_Å": {"H131–N145": 1.01}, "bonded_neighbours_Å": {"H131": "N145 1.01", "N145": "H131 1.01, C144 1.45, C146 1.45"}, "bader_charges_e": {"H131": 0.34, "N145": -1.03}, "homo_lumo_gap_eV": {"r²SCAN+rVV10": 5.16}}, {"state": "the settled product", "bonded_neighbours_Å": {"O130": "Hf133 1.95, Ru118 2.03, Ru94 2.09", "Hf133": "O130 1.95, N154 2.02, N163 2.21, C135 2.48, C134 2.49, C136 2.49, C138 2.50, C137 2.51"}, "bader_charges_e": {"O130": -1.1, "Hf133": 2.36}, "moments_muB": {"cell": -5.0, "O130": -0.02, "Hf133": 0.0}, "work_function_eV": 4.47, "dipole_e_Å": 0.69}], "vibrations_at_its_top": {"method": "r²SCAN+rVV10, harmonic, with imaginary wavenumbers written as negative", "moving_atoms": "C11H24HfN3O2", "zero_point_energy_less_the_reactants_eV": 0.03, "wavenumbers_per_cm": [3270, 3249, 3226, 3212, 3146, 3140, 3129, 3117, 3098, 3090, 3051, 3045, 3041, 3012, 2997, 2995, 2978, 2967, 2967, 2954, 2953, 2914, 2908, 1689, 1510, 1506, 1505, 1492, 1488, 1485, 1484, 1475, 1470, 1465, 1465, 1462, 1455, 1453, 1452, 1450, 1442, 1429, 1424, 1416, 1385, 1379, 1377, 1268, 1260, 1244, 1230, 1162, 1153, 1152, 1148, 1146, 1138, 1128, 1100, 1094, 1088, 1087, 1078, 1072, 1056, 1046, 1031, 1014, 955, 944, 931, 925, 924, 870, 857, 834, 829, 809, 648, 642, 615, 574, 534, 509, 506, 484, 476, 463, 427, 373, 364, 340, 332, 318, 308, 299, 290, 288, 276, 268, 261, 255, 248, 245, 228, 214, 199, 193, 173, 157, 153, 141, 122, 118, 114, 104, 96, 83, 70, 53, 49, 33, -631]}, "positions_Å": {"the surface after the step": "Ru94 13.27 -0.27 12.37; Ru118 12.18 2.08 14.06; O130 12.93 0.19 14.42; Hf133 11.60 0.10 15.89; C134 10.16 -1.50 14.57; C135 11.29 -2.26 15.00; C136 11.23 -2.41 16.38; C137 10.07 -1.74 16.86; C138 9.42 -1.16 15.76; H139 10.15 -0.93 13.64; H140 12.07 -2.64 14.36; H141 11.95 -2.95 16.99; H142 9.75 -1.68 17.89; H143 8.51 -0.58 15.80; C153 11.96 0.60 18.93; N154 12.48 -0.06 17.76; C155 13.62 -0.90 18.06; H156 11.09 1.22 18.67; H157 11.62 -0.13 19.69; H158 12.70 1.25 19.42; H159 13.37 -1.70 18.77; H160 14.00 -1.37 17.15; H161 14.44 -0.32 18.49; C162 13.68 2.45 16.57; N163 12.30 2.32 16.11; C164 11.50 3.41 16.66; H165 13.72 2.34 17.66; H166 14.31 1.69 16.11; H167 14.09 3.43 16.30; H168 10.44 3.28 16.43; H169 11.82 4.38 16.26; H170 11.62 3.43 17.75"}}, {"sort": "exchange of its NMe₂ with the face's O–H", "equation": "O–H* + HfCp(NMe₂)₃ → O–Hf(C₅H₅)(NMe₂)₂* + HNMe₂, with further changes of bonds (path 2 of 2)", "reacting_bonds": {"where_the_path's_search_began": "at an OH bonded to one Ru, with the proton of a neighbour, an OH bonded to two Ru", "bonds_to_form": ["H126–N145", "Hf133–O124"], "bonds_to_break": ["O123–H126"], "bonds_free_to_break_or_stay": ["Hf133–N145"]}, "outcome": "No barrier was found along this path. DFT followed it downhill to the reacted state. It starts 0.65 eV below the reactants apart, with the gas's nearest atom 2.5 Å from one of the surface's.", "doubts": ["Some of these results are doubtful; see the notes after them."], "values": [{"quantity": "energy of the path's last minimum, from the reactants apart. It lies near or above the products apart, and no barrier between the two is known", "eV": {"r²SCAN+rVV10": -2.28, "optB88-vdW": -2.35, "rev-vdW-DF2": -2.0, "RPBE": -0.08}, "agreement": "The slab's 3 methods with dispersion agree on the sign, and span 0.35 eV, or 15% of r²SCAN+rVV10's value. RPBE, without dispersion, has the same sign as r²SCAN+rVV10."}, {"quantity": "reaction energy with the by-product in the gas, from the reactants apart", "eV": {"r²SCAN+rVV10": -3.14, "optB88-vdW": -2.91, "rev-vdW-DF2": -2.59, "RPBE": -1.11}, "agreement": "The slab's 3 methods with dispersion agree on the sign, and span 0.55 eV, or 18% of r²SCAN+rVV10's value. RPBE, without dispersion, has the same sign as r²SCAN+rVV10."}], "notes": ["In optB88-vdW the atoms' moments differ much from r²SCAN+rVV10's in the surface before the step, the path's end and the surface after the step.", "In rev-vdW-DF2 the atoms' moments differ much from r²SCAN+rVV10's in the surface before the step, the path's end and the surface after the step.", "In RPBE the atoms' moments differ much from r²SCAN+rVV10's in the surface before the step, the path's end and the surface after the step."], "states": [{"state": "the path's end", "is": "a minimum", "energy_eV": -2.28, "lengths_Å": {"H126–N145": 1.04, "Hf133–O124": 2.19, "O123–H126": 1.69, "Hf133–N145": 2.39}, "bonded_neighbours_Å": {"O123": "Ru106 1.91, Ru100 1.94", "O124": "H125 0.98, Ru100 2.05, Hf133 2.19", "H126": "N145 1.04", "Hf133": "N163 2.02, N154 2.14, N145 2.39, O124 2.19, C138 2.48, C134 2.49, C137 2.50, C135 2.50, C136 2.53, C164 2.80", "N145": "H126 1.04, C144 1.48, C146 1.48, Hf133 2.39"}, "bader_charges_e": {"O124": -1.21, "H126": 0.47, "Hf133": 2.42, "N145": -1.15}, "moments_muB": {"cell": -4.03, "O123": -0.03, "O124": -0.04, "H126": 0.0, "Hf133": 0.0, "N145": 0.0}, "work_function_eV": 4.41, "dipole_e_Å": 0.75}, {"state": "the surface after the step", "is": "a minimum", "lengths_Å": {"Hf133–O124": 2.18}, "bonded_neighbours_Å": {"O123": "Ru106 1.96, Ru100 2.01, Hf133 2.21", "O124": "H125 0.97, Ru100 2.01, Hf133 2.18", "Hf133": "N163 2.08, N154 2.47, O124 2.18, O90 2.21, O123 2.21, C137 2.49, C136 2.51, C138 2.54, C135 2.58, C134 2.58"}, "bader_charges_e": {"O123": -1.03, "O124": -1.18, "Hf133": 2.49}, "moments_muB": {"cell": -0.44, "O123": 0.09, "O124": -0.06, "Hf133": 0.0}, "work_function_eV": 4.81, "cell's_moment_by_method_muB": {"r²SCAN+rVV10": 0.4, "rev-vdW-DF2": 0.1, "optB88-vdW": 0.1, "RPBE": 0.1}, "dipole_e_Å": 0.4, "other_bonds_since_the_reactants": "O90–Hf133, O123–Hf133 and H132–N154 formed, and O90–H132 parted"}], "notes_on_the_results": {"doubts": ["By the surface after the step, O90–Hf133, O123–Hf133 and H132–N154 formed, and O90–H132 and Hf133–N154 parted too. The energies include that."]}}, {"sort": "exchange of its C₅H₅ with the face's O–H", "equation": "O–H* + HfCp(NMe₂)₃ → O–Hf(NMe₂)₃* + CpH", "reacting_bonds": {"where_the_path's_search_began": "at an O atom bonded to two Ru, with the proton of a neighbour, an OH bonded to two Ru", "bonds_to_form": ["H131–C138", "Hf133–O111"], "bonds_to_break": ["O130–H131"], "bonds_free_to_break_or_stay": ["Hf133–C134", "Hf133–C135", "Hf133–C136", "Hf133–C137", "Hf133–C138"]}, "outcome": "One saddle was found on the path.", "doubts": ["Some of these results are doubtful; see the notes after them."], "values": [{"quantity": "barrier, from the bound molecule to the highest saddle", "eV": {"r²SCAN+rVV10": 0.96, "optB88-vdW": 0.83, "rev-vdW-DF2": 0.84, "RPBE": 0.98}, "agreement": "The slab's 3 methods with dispersion span 0.13 eV, or 14% of r²SCAN+rVV10's value."}, {"quantity": "energy of the highest saddle, from the reactants apart", "eV": {"r²SCAN+rVV10": -1.95, "optB88-vdW": -1.61, "rev-vdW-DF2": -1.18, "RPBE": 1.61}, "agreement": "The slab's 3 methods with dispersion agree on the sign, and span 0.77 eV, or 39% of r²SCAN+rVV10's value. RPBE, without dispersion, has the opposite sign to r²SCAN+rVV10."}, {"quantity": "reaction energy with all the products on the surface, from the reactants apart", "eV": {"r²SCAN+rVV10": -2.43, "optB88-vdW": -2.14, "rev-vdW-DF2": -1.64, "RPBE": 1.06}, "agreement": "The slab's 3 methods with dispersion agree on the sign, and span 0.79 eV, or 33% of r²SCAN+rVV10's value. RPBE, without dispersion, has the opposite sign to r²SCAN+rVV10."}, {"quantity": "reaction energy with the by-product in the gas, from the reactants apart", "eV": {"r²SCAN+rVV10": -1.75, "optB88-vdW": -1.5, "rev-vdW-DF2": -1.17, "RPBE": 0.07}, "agreement": "The slab's 3 methods with dispersion agree on the sign, and span 0.58 eV, or 33% of r²SCAN+rVV10's value. RPBE, without dispersion, has the opposite sign to r²SCAN+rVV10."}, {"quantity": "desorption energy of the by-product, which includes the surface's relaxation afterwards, with no barrier searched for", "eV": {"r²SCAN+rVV10": 0.68, "optB88-vdW": 0.63, "rev-vdW-DF2": 0.47, "RPBE": -0.99}, "agreement": "The slab's 3 methods with dispersion agree on the sign, and span 0.21 eV, or 31% of r²SCAN+rVV10's value. RPBE, without dispersion, has the opposite sign to r²SCAN+rVV10."}], "notes": ["Where two minima follow each other on the path, the saddle between them wasn't located. They can differ in conformation or in bonding.", "In optB88-vdW the atoms' moments differ much from r²SCAN+rVV10's in the surface before the step, the path's start, the saddle, the path's end and the surface after the step.", "In rev-vdW-DF2 the atoms' moments differ much from r²SCAN+rVV10's in the surface before the step, the path's start, the saddle, the path's end and the surface after the step.", "In RPBE the atoms' moments differ much from r²SCAN+rVV10's in the surface before the step, the path's start, the saddle, the path's end and the surface after the step."], "states": [{"state": "the saddle", "is": "a saddle", "energy_eV": -1.95, "lengths_Å": {"H131–C138": 1.34, "Hf133–O111": 2.03, "Hf133–C134": 2.68, "Hf133–C135": 2.7, "Hf133–C136": 3.45, "Hf133–C137": 3.83, "Hf133–C138": 3.39}, "angles_deg": {"O130–H131–C138": 161, "Hf133–C138–H131": 51, "C134–Hf133–O111": 148, "C135–Hf133–O111": 161, "C136–Hf133–O111": 138, "C137–Hf133–O111": 127, "C138–Hf133–O111": 127}, "imaginary_wavenumber_per_cm": 1168, "bonded_neighbours_Å": {"O111": "Ru91 2.00, Ru118 2.05, Hf133 2.03", "O130": "Ru118 2.02, Ru94 2.24, Hf133 2.27", "H131": "C138 1.34", "Hf133": "O111 2.03, O130 2.27, N154 2.04, N163 2.07, N145 2.39, C134 2.68, C135 2.70, C164 2.74", "C134": "H139 1.08, C135 1.39, C138 1.46, Hf133 2.68", "C135": "H140 1.08, C134 1.39, C136 1.43, Hf133 2.70", "C136": "H141 1.08, C137 1.38, C135 1.43"}, "bader_charges_e": {"O111": -1.12, "O130": -1.11, "H131": 0.4, "Hf133": 2.51, "C134": -0.2, "C135": -0.16, "C136": -0.04, "C137": -0.03, "C138": -0.18}, "moments_muB": {"cell": -7.98, "O111": -0.17, "O130": -0.04, "H131": 0.0, "Hf133": -0.01, "C134": 0.0, "C135": -0.01, "C136": 0.0, "C137": -0.01, "C138": -0.01}, "work_function_eV": 4.55, "dipole_e_Å": 0.63, "other_bonds_since_the_reactants": "Ru76–H169 and Ru118–N145 formed"}, {"state": "the path's end", "is": "a minimum", "energy_eV": -2.43, "lengths_Å": {"H131–C138": 1.1, "Hf133–O111": 2.02, "O130–H131": 2.38, "Hf133–C134": 2.72, "Hf133–C135": 2.8, "Hf133–C136": 3.6, "Hf133–C137": 4.0, "Hf133–C138": 3.6}, "bonded_neighbours_Å": {"O111": "Ru91 1.99, Ru118 2.06, Hf133 2.02", "O130": "Ru118 1.96, Ru94 2.17, Hf133 2.18", "H131": "C138 1.10", "Hf133": "O111 2.02, O130 2.18, N154 2.06, N163 2.07, N145 2.37, C164 2.71, C134 2.72, C135 2.80", "C134": "H139 1.08, C135 1.37, C138 1.50, Hf133 2.72", "C135": "H140 1.08, C134 1.37, C136 1.45, Hf133 2.80", "C136": "H141 1.08, C137 1.35, C135 1.45", "C137": "H142 1.08, C136 1.35, C138 1.49", "C138": "H131 1.10, H143 1.10, C137 1.49, C134 1.50"}, "bader_charges_e": {"O111": -1.12, "O130": -1.07, "H131": 0.08, "Hf133": 2.51, "C134": -0.18, "C135": -0.11, "C136": -0.03, "C137": -0.02, "C138": 0.01}, "moments_muB": {"cell": -7.76, "O111": -0.16, "O130": -0.08, "H131": 0.0, "Hf133": -0.01, "C134": 0.0, "C135": 0.0, "C136": 0.0, "C137": 0.0, "C138": 0.0}, "work_function_eV": 4.35, "dipole_e_Å": 0.8, "other_bonds_since_the_reactants": "Ru76–H169, Ru118–N145 and O130–Hf133 formed"}, {"state": "the surface after the step", "is": "a minimum", "lengths_Å": {"Hf133–O111": 2.2}, "bonded_neighbours_Å": {"O111": "Ru91 1.96, Ru118 2.01, Hf133 2.20", "O130": "Hf133 1.96, Ru94 2.07, Ru118 2.07", "Hf133": "O130 1.96, O111 2.20, N154 2.04, N163 2.08, N145 2.21, C164 2.82"}, "bader_charges_e": {"O111": -1.07, "O130": -1.09, "Hf133": 2.48}, "moments_muB": {"cell": -7.47, "O111": -0.2, "O130": -0.02, "Hf133": -0.01}, "work_function_eV": 4.53, "cell's_moment_by_method_muB": {"r²SCAN+rVV10": 7.5, "RPBE": 3.0}, "dipole_e_Å": 0.64, "other_bonds_since_the_reactants": "Ru118–N145 and O130–Hf133 formed"}], "notes_on_the_results": {"doubts": ["Intermediate 1 lies 0.50 eV above the path's start. No path up to it was converged, so a higher saddle may lie there.", "The single point of intermediate 1 has a force of 0.25 eV/Å, where the run that made its structure had 0.02.", "The single point of the saddle has a force of 0.25 eV/Å, where the run that made its structure had 0.03.", "The single point of the path's end has a force of 0.26 eV/Å, where the run that made its structure had 0.02."]}}, {"sort": "scission of its Hf–C₅H₅ bond", "equation": "HfCp(NMe₂)₃ → Hf(NMe₂)₃* + C₅H₅*", "outcome": "DFT joined no sound path from the reactants to the product. Nor did it find a saddle near the proposed top. The product has a lower form, which a learned potential found and DFT relaxed, and the way to it wasn't calculated. The reaction energy is that form's.", "doubts": ["Some of these results are doubtful; see the notes after them."], "values": [{"quantity": "barrier, from the bound molecule to the constrained top", "eV": {"optB88-vdW": 1.13, "rev-vdW-DF2": 1.16, "RPBE": 0.89}}, {"quantity": "energy of the constrained top, from the reactants apart", "eV": {"optB88-vdW": -1.31, "rev-vdW-DF2": -0.85, "RPBE": 1.52}}, {"quantity": "reaction energy with all the products on the surface, from the reactants apart", "eV": {"r²SCAN+rVV10": -2.28, "optB88-vdW": -2.15, "rev-vdW-DF2": -1.66, "RPBE": 0.57}, "agreement": "The slab's 3 methods with dispersion agree on the sign, and span 0.62 eV, or 27% of r²SCAN+rVV10's value. RPBE, without dispersion, has the opposite sign to r²SCAN+rVV10."}], "notes": ["In optB88-vdW the atoms' moments differ much from r²SCAN+rVV10's in the surface before the step, the surface after the step, the constrained top and the settled product.", "In rev-vdW-DF2 the atoms' moments differ much from r²SCAN+rVV10's in the surface before the step, the surface after the step, the constrained top and the settled product.", "In RPBE the atoms' moments differ much from r²SCAN+rVV10's in the surface before the step, the surface after the step, the constrained top and the settled product."], "states": [{"state": "the constrained top", "lengths_Å": {"Hf133–C134": 5.31, "Hf133–C135": 4.07, "Hf133–C136": 4.57, "Hf133–C137": 5.94, "Hf133–C138": 6.31, "C136–Ru79": 4.53}, "bonded_neighbours_Å": {"Ru79": "O107 1.82, O105 1.91, O120 1.98, O86 2.03, Ru62 2.61, Ru57 2.72, Ru63 3.09", "Hf133": "O110 2.00, O130 2.47, N145 2.03, N163 2.05, N154 2.15", "C134": "H139 1.08, C135 1.37, C138 1.45", "C135": "H140 1.08, C134 1.37, C136 1.46", "C136": "H141 1.08, C137 1.39, C135 1.46", "C137": "H142 1.08, C136 1.39, C138 1.39", "C138": "H143 1.08, C137 1.39, C134 1.45"}, "bader_charges_e": {"Ru79": 1.33, "Hf133": 2.46, "C134": -0.04, "C135": -0.07, "C136": -0.02, "C137": -0.02, "C138": -0.01}, "moments_muB": {"cell": -4.66, "Ru79": 0.52, "Hf133": 0.0, "C134": 0.12, "C135": 0.12, "C136": 0.35, "C137": -0.05, "C138": 0.36}, "work_function_eV": 4.29, "dipole_e_Å": 0.85}, {"state": "the settled product", "bonded_neighbours_Å": {"Ru79": "O107 1.87, O105 1.92, O120 1.96, O86 2.04, Ru62 2.66, Ru57 2.75", "O124": "H125 0.99, Ru100 2.06, Hf133 2.09", "Hf133": "N163 2.06, N145 2.07, N154 2.23, O124 2.09, O116 2.19, O108 2.27", "C134": "H139 1.08, C135 1.36, C138 1.46", "C135": "H140 1.08, C134 1.36, C136 1.46", "C136": "H141 1.08, C137 1.39, C135 1.46", "C137": "H142 1.08, C136 1.39, C138 1.40", "C138": "H143 1.08, C137 1.40, C134 1.46"}, "bader_charges_e": {"Ru79": 1.32, "O124": -1.24, "Hf133": 2.59, "C134": -0.06, "C135": -0.07, "C136": -0.04, "C137": -0.03, "C138": -0.05}, "moments_muB": {"cell": -0.76, "Ru79": 0.76, "O124": 0.01, "Hf133": 0.03, "C134": 0.11, "C135": 0.12, "C136": 0.34, "C137": -0.05, "C138": 0.36}, "work_function_eV": 4.52, "dipole_e_Å": 0.66}], "notes_on_the_results": {"doubts": ["Its top is no saddle, but a structure on the way that stands in for one, so it's rough.", "By the surface after the step, Ru72–O117 formed too. The energies include that.", "In the surface after the step the molecule comes within 2.5 Å of its periodic image, so the values are those of a crowded layer.", "The single point of the surface after the step has a force of 0.15 eV/Å, where the run that made its structure had 0.02."]}}, {"sort": "scission of one of its C–H bonds", "equation": "HfCp(NMe₂)₃ → C₁₁H₂₂HfN₃* + H*, by C–H scission", "reacting_bonds": {"where_the_path's_search_began": "at a C bonded to two C, one H and one Hf, with the molecule's H brought to an O atom bonded to three Ru, and its C to a Ru atom bonded to five O", "bonds_to_form": ["H141–O98"], "bonds_to_break": ["C136–H141"], "pairs_that_the_search_drew_together": ["C136–Ru88"]}, "outcome": "One saddle was found on the path.", "doubts": ["Some of these results are doubtful; see the notes after them."], "values": [{"quantity": "barrier, from the bound molecule to the highest saddle", "eV": {"r²SCAN+rVV10": 1.49, "optB88-vdW": 1.4, "rev-vdW-DF2": 1.31, "RPBE": 1.88}, "agreement": "The slab's 3 methods with dispersion span 0.18 eV, or 12% of r²SCAN+rVV10's value."}, {"quantity": "energy of the highest saddle, from the reactants apart", "eV": {"r²SCAN+rVV10": -1.42, "optB88-vdW": -1.04, "rev-vdW-DF2": -0.71, "RPBE": 2.51}, "agreement": "The slab's 3 methods with dispersion agree on the sign, and span 0.71 eV, or 50% of r²SCAN+rVV10's value. RPBE, without dispersion, has the opposite sign to r²SCAN+rVV10."}, {"quantity": "reaction energy with all the products on the surface, from the reactants apart", "eV": {"r²SCAN+rVV10": -2.42, "optB88-vdW": -2.0, "rev-vdW-DF2": -1.61, "RPBE": 1.48}, "agreement": "The slab's 3 methods with dispersion agree on the sign, and span 0.81 eV, or 33% of r²SCAN+rVV10's value. RPBE, without dispersion, has the opposite sign to r²SCAN+rVV10."}], "notes": ["optB88-vdW's values are less sure, since the program warned of the path's start (changed order, unconfirmed state).", "In optB88-vdW the atoms' moments differ much from r²SCAN+rVV10's in the surface before the step, the path's start, the saddle and the path's end.", "In rev-vdW-DF2 the atoms' moments differ much from r²SCAN+rVV10's in the surface before the step, the path's start, the saddle and the path's end.", "RPBE's values are less sure, since the program warned of the path's start, the saddle and the path's end (changed order, unconfirmed state).", "In RPBE the atoms' moments differ much from r²SCAN+rVV10's in the surface before the step, the path's start, the saddle and the path's end."], "states": [{"state": "the saddle", "is": "a saddle", "energy_eV": -1.42, "lengths_Å": {"H141–O98": 1.19, "C136–H141": 1.48, "C136–Ru88": 2.07}, "angles_deg": {"C136–H141–O98": 148}, "imaginary_wavenumber_per_cm": 1471, "bonded_neighbours_Å": {"Ru88": "O120 1.91, O127 2.04, O98 2.09, O119 2.10, O92 2.12, H141 1.99, C136 2.07, Ru55 3.10", "O98": "H141 1.19, Ru94 2.03, Ru88 2.09, Ru51 2.10", "H141": "O98 1.19, Ru88 1.99"}, "bader_charges_e": {"Ru88": 1.5, "O98": -1.04, "C136": -0.44, "H141": 0.49, "sum over the atoms from the gas": 0.96}, "moments_muB": {"cell": -7.21, "Ru88": -0.81, "O98": -0.02, "C136": -0.01, "H141": 0.0}, "work_function_eV": 4.43, "dipole_e_Å": 0.74, "other_bonds_since_the_reactants": "Ru72–O117, O110–Hf133, Ru118–N154 and O130–Hf133 formed, and O117–Ru121 parted"}, {"state": "the path's end", "is": "a minimum", "energy_eV": -2.42, "lengths_Å": {"H141–O98": 1.0, "C136–H141": 2.8, "C136–Ru88": 1.97}, "bonded_neighbours_Å": {"Ru88": "O120 1.91, O127 2.05, O98 2.05, O119 2.09, O92 2.27, C136 1.97", "O98": "H141 1.00, Ru88 2.05, Ru94 2.09, Ru51 2.09", "C136": "C137 1.43, C135 1.43, Ru88 1.97, Hf133 2.63", "H141": "O98 1.00"}, "bader_charges_e": {"Ru88": 1.5, "O98": -1.12, "C136": -0.28, "H141": 0.65, "sum over the atoms from the gas": 1.28}, "moments_muB": {"cell": -7.13, "Ru88": -0.87, "O98": -0.02, "C136": -0.02, "H141": 0.0}, "work_function_eV": 4.31, "dipole_e_Å": 0.84, "other_bonds_since_the_reactants": "Ru72–O117, O110–Hf133, Ru118–N154 and O130–Hf133 formed, and Ru51–Ru88, Ru55–Ru88 and O117–Ru121 parted"}], "notes_on_the_results": {"doubts": ["By the path's start, Ru72–O117 formed, and O117–Ru121 parted too. The energies include that."]}}], "other_sorts_that_were_searched": [{"sort": "scission of its Hf–NMe₂ bond", "equation": "HfCp(NMe₂)₃ → Hf(C₅H₅)(NMe₂)₂* + NMe₂*", "outcome": "The potential ranked it behind those above, so DFT didn't follow it."}], "rates": {"about": "Rates are by transition-state theory, from each named method's energies on r²SCAN+rVV10's structures, with a value for each temperature. The spread is the range of the methods' logarithms. rev-vdW-DF2 and optB88-vdW are close kin, so their agreement shows little. Gases are ideal, with their translation, rigid rotation, symmetry number and spin. Calculated vibrations are r²SCAN+rVV10's harmonic ones, of the whole molecule and of the surface's light atoms that it engages. A small imaginary one counts as real, and any under 50 cm⁻¹ is raised to that. Estimated vibrations come from a rule of ours, which turns a gas's rigid motions into soft vibrations and is fitted to calculated ones, so their prefactors are only typical ones. On 919 calculated states, most of them outside that fit, it misses the free energy's thermal part by 12% on average (about 13-fold in a rate at 280 °C), and by far more with bulky ligands, so it's shifted to match a like calculated state where there is one. Every site is taken to cover 0.2 nm², to match the calculated one, to ignore its neighbours and to trap each molecule that strikes it while it's empty. Desorption follows from that by detailed balance. “At once” marks a constant over kT/h, about 10¹³ s⁻¹, where this theory fails and no spread is given. A reaction's rate is how fast an unreacted site is converted for good, if that were its only reaction. A product can fall back until its by-product leaves, or until a further step uses it up, which is assumed to take a second. Only the time that a site spends unreacted is counted, so a rate can exceed that step's. The rate includes the wait for a molecule, so it can't exceed the collisions, and methods that all reach that limit may still differ on the barrier. Tunnelling, other conformers and a weakly bound molecule's free gliding are left out, so the spread isn't the whole error. These are single steps on an ideal face, and not rates of growth.", "celsius": [150, 250, 350, 450], "gas_pressure_Pa": 10, "log10_collisions_with_a_site_per_second": [4.1, 4.1, 4.0, 4.0], "the_whole_molecule": {"vibrations": "calculated", "entropy_of_adsorption_J_per_mol_K_at_250_C_and_1_bar": -281, "desorption": {"log10_prefactor_per_second_at_250_C": 22.5, "log10_rate_constant_per_second": {"r²SCAN+rVV10": [-11.1, -4.7, -0.3, 2.8], "rev-vdW-DF2": [-0.5, 3.9, 6.9, 9.0], "optB88-vdW": [-5.5, -0.1, 3.5, 6.1], "spread": [10.6, 8.6, 7.2, 6.2]}}, "log10_share_of_sites_taken_if_it_did_not_react": {"r²SCAN+rVV10": [0.0, 0.0, 0.0, 0.0], "rev-vdW-DF2": [0.0, -0.2, -2.9, -5.0], "optB88-vdW": [0.0, 0.0, -0.1, -2.1], "spread": [0.0, 0.2, 2.9, 5.0]}}, "reactions": [{"equation": "O–H* + HfCp(NMe₂)₃ → O–Hf(C₅H₅)(NMe₂)₂* + HNMe₂ (path 1 of 2)", "vibrations": "calculated", "over_its_transition_state_from_the_bound_molecule": {"log10_prefactor_per_second_at_250_C": 13.1, "log10_rate_constant_per_second": {"r²SCAN+rVV10": [9.0, 9.8, 10.3, 10.7], "rev-vdW-DF2": [8.4, 9.3, 9.9, 10.4], "optB88-vdW": [8.2, 9.1, 9.8, 10.2], "spread": [0.8, 0.7, 0.5, 0.5]}}, "log10_reverse_rate_constant_per_second": {"r²SCAN+rVV10": [4.2, 5.8, 6.9, 7.7], "rev-vdW-DF2": [5.9, 7.0, 7.8], "optB88-vdW": [3.7, 5.4, 6.6, 7.4]}, "desorption_of_its_by_product": {"log10_prefactor_per_second_at_250_C": 18.1, "log10_rate_constant_per_second": {"r²SCAN+rVV10": [9.0, 10.7, 11.9, 12.7], "rev-vdW-DF2": [11.0, 12.4, "at once", "at once"], "optB88-vdW": [9.0, 10.8, 11.9, 12.8], "spread": [2.0, 1.7, null, null]}}, "log10_chance_that_a_colliding_molecule_reacts_before_it_leaves": {"r²SCAN+rVV10": [0.0, 0.0, 0.0, 0.0], "rev-vdW-DF2": [0.0, 0.0, 0.0, 0.0], "optB88-vdW": [0.0, 0.0, 0.0, 0.0], "spread": [0.0, 0.0, 0.0, 0.0]}, "log10_rate_per_site_per_second_if_it_were_the_only_reaction": {"r²SCAN+rVV10": [4.1, 4.1, 4.0, 4.0], "rev-vdW-DF2": [4.1, 4.1, 4.0, 4.0], "optB88-vdW": [4.1, 4.1, 4.0, 4.0], "spread": [0.0, 0.0, 0.0, 0.0]}}, {"equation": "O–H* + HfCp(NMe₂)₃ → O–Hf(C₅H₅)(NMe₂)₂* + HNMe₂, with further changes of bonds (path 2 of 2)", "note": "No barrier was found on the path to its product, so its rate is an upper limit.", "vibrations": "calculated and estimated", "log10_rate_per_site_per_second_if_it_were_the_only_reaction": {"r²SCAN+rVV10": [4.0, 4.1, 4.0, 4.0], "rev-vdW-DF2": [4.1, 4.1, 4.0, 4.0], "optB88-vdW": [4.1, 4.1, 4.0, 4.0], "spread": [0.1, 0.0, 0.0, 0.0]}}, {"equation": "O–H* + HfCp(NMe₂)₃ → O–Hf(NMe₂)₃* + CpH", "vibrations": "calculated and estimated", "over_its_transition_state_from_the_bound_molecule": {"log10_prefactor_per_second_at_250_C": 13.1, "log10_rate_constant_per_second": {"r²SCAN+rVV10": [2.1, 4.2, 5.6, 6.7], "rev-vdW-DF2": [3.5, 5.4, 6.6, 7.5], "optB88-vdW": [3.7, 5.5, 6.7, 7.6], "spread": [1.6, 1.1]}}, "log10_rate_per_site_per_second_if_it_were_the_only_reaction": {"r²SCAN+rVV10": [2.1, 3.8, 4.0, 4.0], "rev-vdW-DF2": [3.4, 4.0, 3.6, 2.5], "optB88-vdW": [3.5, 4.1, 4.0, 4.0], "spread": [1.4, 0.3, 0.4, 1.5]}}, {"equation": "HfCp(NMe₂)₃ → Hf(NMe₂)₃* + C₅H₅*", "note": "A constrained structure stands in for its transition state, so its rate is rough. By r²SCAN+rVV10 at 150 °C its product mostly falls back, so its rate rests on the assumed further step, and would be higher if that is quicker.", "vibrations": "calculated and estimated", "over_its_transition_state_from_the_bound_molecule": {"log10_prefactor_per_second_at_250_C": 13.1, "log10_rate_constant_per_second": {"rev-vdW-DF2": [-1.0, 1.7, 3.5, 4.8], "optB88-vdW": [-0.6, 2.0, 3.8, 5.1]}}, "log10_rate_per_site_per_second_if_it_were_the_only_reaction": {"r²SCAN+rVV10": [-7.2, -5.8, -4.9], "rev-vdW-DF2": [-3.9, -3.4, -5.5, -7.3], "optB88-vdW": [-3.1, -2.5, -2.2, -3.9]}}, {"equation": "HfCp(NMe₂)₃ → C₁₁H₂₂HfN₃* + H*, by C–H scission", "note": "By r²SCAN+rVV10 at 150 °C its product mostly falls back, so its rate rests on the assumed further step, and would be higher if that is quicker.", "vibrations": "calculated and estimated", "over_its_transition_state_from_the_bound_molecule": {"log10_prefactor_per_second_at_250_C": 13.1, "log10_rate_constant_per_second": {"r²SCAN+rVV10": [-4.2, 3.0], "rev-vdW-DF2": [-2.0, 2.8, 4.2], "optB88-vdW": [-3.1, 0.0, 2.1, 3.6]}}, "log10_rate_per_site_per_second_if_it_were_the_only_reaction": {"r²SCAN+rVV10": [-5.6, -4.5, -3.8, -3.3], "rev-vdW-DF2": [-4.5, -3.9, -5.9, -7.7], "optB88-vdW": [-4.9, -4.0, -3.4, -5.0], "spread": [1.1, 0.6, 2.5, 4.4]}}]}, "notes_on_the_results": {"doubts": ["This is one patch of 1.6 nm², whose sites differ from each other and from other patches', and it has many forms of much the same energy. Its thickness and oxygen content were set, and not calculated. In r²SCAN+rVV10 some of its Ru have weak moments, which weren't checked against a measurement.", "In r²SCAN+rVV10 the sizes of the face's moments grow by 4 μB in all under the bound molecule, and the binding includes that change."]}, "run_times": ["placing of the adsorbate's starts, by geometry alone: 9 s on 4 vCPUs (AMD EPYC).", "relaxations with a learned potential, and not DFT, 2 runs (170 atoms): 2 to 48 s each on one shared H100.", "anneals by molecular dynamics, and relaxations with a learned potential, and not DFT, 6 runs (159 to 170 atoms): 28 to 64 s each on one shared H100.", "search for poses with the learned potential PET-MAD-S 1.6.0 and D3 (170 atoms): 2,877 s on 16 vCPUs (AMD EPYC).", "search for poses with the learned potential PET-OMat-S 1.0.0 and D3 (170 atoms): 2,066 s on 16 vCPUs (AMD EPYC).", "a run of the DFT code that needed more memory, 74 runs (132 to 170 atoms): 941 to 6,697 s each on 16 vCPUs (AMD EPYC, Intel Xeon).", "r²SCAN+rVV10 relaxation, with the learned potential PET-MAD choosing the steps, 8 runs (132 to 170 atoms): 566 to 4,918 s each on 32 vCPUs (AMD EPYC, Intel Xeon).", "r²SCAN+rVV10 single point, with a search for lower electronic states, 29 runs (132 to 170 atoms): 981 to 6,130 s each on 16 vCPUs (AMD EPYC, Intel Xeon).", "r²SCAN+rVV10 relaxation of a molecule in the DFT code, with the learned potential PET-MAD choosing the steps (38 atoms): 79 s on 16 vCPUs (AMD EPYC).", "r²SCAN+rVV10 single point of a molecule in the DFT code, with a search for lower electronic states (38 atoms): 49 s on 16 vCPUs (AMD EPYC).", "r²SCAN+rVV10 relaxation, with the learned potential PET-MAD choosing the steps, 12 runs (132 to 170 atoms): 61 to 183 s each on one H200.", "search for the step's paths with the learned potential PET-MAD and D3(BJ), 5 runs (170 atoms): 7,754 to 11,184 s each on 16 vCPUs (AMD EPYC).", "r²SCAN+rVV10 search for saddles and their ends in the DFT code, with the learned potential PET-MAD choosing the steps, 9 runs (170 atoms): 137 to 1,233 s each on one H200.", "r²SCAN+rVV10 relaxation, with the learned potential PET-MAD choosing the steps, 2 runs (159 to 160 atoms): 69 to 144 s each on one H100.", "r²SCAN+rVV10 relaxation of a molecule in the DFT code, with the learned potential PET-MAD choosing the steps, 3 runs (10 to 11 atoms): 26 to 60 s each on 8 vCPUs (AMD EPYC, Intel Xeon).", "r²SCAN+rVV10 single point of a molecule in the DFT code, with a search for lower electronic states, 3 runs (10 to 11 atoms): 20 to 91 s each on 8 vCPUs (AMD EPYC, Intel Xeon).", "rev-vdW-DF2 single point of a molecule in the DFT code, with a search for lower electronic states (38 atoms): 27 s on 16 vCPUs (AMD EPYC).", "optB88-vdW single point of a molecule in the DFT code, with a search for lower electronic states (38 atoms): 33 s on 16 vCPUs (AMD EPYC).", "RPBE single point of a molecule in the DFT code, with a search for lower electronic states (38 atoms): 28 s on 16 vCPUs (AMD EPYC).", "rev-vdW-DF2 single point of a molecule in the DFT code, with a search for lower electronic states, 3 runs (10 to 11 atoms): 15 to 25 s each on 8 vCPUs (AMD EPYC, Intel Xeon).", "optB88-vdW single point of a molecule in the DFT code, with a search for lower electronic states, 3 runs (10 to 11 atoms): 17 to 25 s each on 8 vCPUs (AMD EPYC, Intel Xeon).", "RPBE single point of a molecule in the DFT code, with a search for lower electronic states, 3 runs (10 to 11 atoms): 8 to 16 s each on 8 vCPUs (AMD EPYC, Intel Xeon).", "rev-vdW-DF2 single point, with a search for lower electronic states, 5 runs (132 to 170 atoms): 700 to 2,384 s each on 16 vCPUs (AMD EPYC, Intel Xeon).", "optB88-vdW single point, with a search for lower electronic states, 5 runs (132 to 170 atoms): 989 to 1,155 s each on 16 vCPUs (AMD EPYC).", "RPBE single point, with a search for lower electronic states, 5 runs (132 to 170 atoms): 776 to 5,053 s each on 16 vCPUs (AMD EPYC, Intel Xeon).", "rev-vdW-DF2 single points on 2 structures in the DFT code, with a search for lower electronic states (170 atoms): 1,877 s on 16 vCPUs (AMD EPYC).", "optB88-vdW single points on 2 structures in the DFT code, with a search for lower electronic states (170 atoms): 1,720 s on 16 vCPUs (AMD EPYC).", "RPBE single points on 2 structures in the DFT code, with a search for lower electronic states (170 atoms): 1,521 s on 16 vCPUs (AMD EPYC).", "r²SCAN+rVV10 search for saddles and their ends in the DFT code, with the learned potential PET-MAD choosing the steps (170 atoms): 6,309 s on one H100.", "r²SCAN+rVV10 search for saddles and their ends in the DFT code, with the learned potential PET-MAD choosing the steps, 8 runs (170 atoms): 7,691 to 56,710 s each on 32 vCPUs (AMD EPYC, Intel Xeon).", "search for the lowest product with the learned potential PET-MAD and D3(BJ) (170 atoms): 879 s on 16 vCPUs (Intel Xeon).", "r²SCAN+rVV10 search near a path's top in the DFT code, with the learned potential PET-MAD choosing the steps (170 atoms): 3,522 s on 32 vCPUs (Intel Xeon).", "rev-vdW-DF2 single points on 4 structures in the DFT code, with a search for lower electronic states, 2 runs (170 atoms): 4,359 to 9,823 s each on 16 vCPUs (Intel Xeon).", "optB88-vdW single points on 4 structures in the DFT code, with a search for lower electronic states, 2 runs (170 atoms): 4,210 to 7,821 s each on 16 vCPUs (AMD EPYC, Intel Xeon).", "RPBE single points on 4 structures in the DFT code, with a search for lower electronic states, 2 runs (170 atoms): 3,816 to 5,362 s each on 16 vCPUs (Intel Xeon).", "rev-vdW-DF2 single points on 3 structures in the DFT code, with a search for lower electronic states (170 atoms): 9,431 s on 16 vCPUs (Intel Xeon).", "optB88-vdW single points on 3 structures in the DFT code, with a search for lower electronic states (170 atoms): 17,688 s on 16 vCPUs (Intel Xeon).", "RPBE single points on 3 structures in the DFT code, with a search for lower electronic states (170 atoms): 9,909 s on 16 vCPUs (AMD EPYC).", "r²SCAN+rVV10 force constants by finite differences in the DFT code, 57 runs (132 to 170 atoms): 1,388 to 8,409 s each on 32 vCPUs (AMD EPYC, Intel Xeon).", "r²SCAN+rVV10 force constants by finite differences in the DFT code (38 atoms): 1,675 s on 16 vCPUs (AMD EPYC).", "r²SCAN+rVV10 force constants by finite differences in the DFT code (10 atoms): 261 s on 8 vCPUs (AMD EPYC)."]}